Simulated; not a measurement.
{"formula": "TlCd2InCl8", "space_group": "C2/m", "property": "band gap", "method": {"name": "HSE06, without phonons or spin–orbit coupling, but for the values that name the coupling", "program": "dft", "known_error": "In our tests on 31 oxides and halides of Zn, Cd, Ga, In, Ge, Sn or Sb, HSE06's gap was nearly always narrower than the measured one, by 0.55 eV on average."}, "notes": ["HSE06's band edges were sought on its k-mesh, at points where the ground state's bands lie at or near their edges, and where its own levels pointed to a narrower gap. So a place that symmetry doesn't fix is usually taken from those bands, and is only rough.", "The change that spin–orbit coupling makes to the gap is from HSE06 made self-consistent with it.", "In our tests on five halides of Tl or Pb, HSE06's gap with the coupling was 0.4 to 1.0 eV narrower than the measured one.", "Coordinates of k are in the reciprocal axes of the conventional cell."], "structure": {"cell": {"a": 9.619, "b": 7.914, "c": 8.866, "beta": 103.64}, "sites": [["Tl", "2a", 0, 0, 0], ["Cd", "4i", 0.436, 0, 0.7664], ["In", "2c", 0, 0, 0.5], ["Cl", "4i", 0.2605, 0, 0.5003], ["Cl", "4i", 0.324, 0, 0.991], ["Cl", "8j", 0.0509, 0.2201, 0.7141]], "relaxed_in": "r²SCAN+rVV10", "starting_structure": "a calculated one from the Alexandria database"}, "values": {"band_gap_eV": 3.59, "gap_type": "indirect", "valence_top_at": "near k = (0.5, 0, −0.36)", "conduction_bottom_at": "Γ", "least_direct_gap_eV": 3.89, "least_direct_gap_at": "near k = (0.39, 0, −0.2)", "band_gap_with_spin_orbit_eV": 3.58, "least_direct_gap_with_spin_orbit_eV": 3.87}, "ground_state": {"method": "r²SCAN+rVV10", "program": "dft", "energy_above_hull_meV_per_atom": 82, "band_gap_eV": 2.96, "band_gap_with_spin_orbit_eV": 2.95, "magnetic_order": "none"}, "run_times": {"this_property": ["HSE06 single point with band energies, 2 runs (12 atoms): 12 s (30 k-points, bands at 5 k-points) and 25 s (16 k-points, bands at 2 k-points) on 16 vCPUs.", "HSE06+SOC single point with band energies (12 atoms, 16 k-points, bands at 2 k-points): 2.3 min on 16 vCPUs (Intel Xeon).", "Together these used 47 vCPU-minutes."]}}